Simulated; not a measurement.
{"formula": "SrAg2CuF6", "space_group": "P2_1/c", "property": "band gap", "method": {"name": "HSE06, without phonons or spin–orbit coupling", "program": "dft", "known_error": "In our tests on 44 magnetic insulators of 3d metals, HSE06 missed the measured gap, mostly an edge of absorption, by 0.7 eV on average, and was usually too wide."}, "notes": ["The least direct gap is taken within one spin.", "Excitations within a partly filled d shell can absorb light far below this gap.", "Coordinates of k are in the reciprocal axes of the conventional cell.", "The remaining notes are on the crystal's structure and ground state.", "r²SCAN can choose the wrong magnetic order, or give one to a crystal that really has none."], "caution": "The crystal's structure or ground state is in some doubt; see the notes after the results.", "structure": {"cell": {"a": 5.783, "b": 5.82, "c": 10.099, "beta": 120.03}, "sites": [["Ag", "4e", 0.2803, 0.0501, 0.759], ["Sr", "2a", 0, 0, 0], ["Cu", "2d", 0.5, 0, 0.5], ["F", "4e", 0.1259, 0.0695, 0.2616], ["F", "4e", 0.3093, 0.6857, 0.0699], ["F", "4e", 0.3975, 0.2308, 0.07]], "relaxed_in": "r²SCAN", "starting_structure": "a calculated one from the Alexandria database"}, "values": {"band_gap_eV": 3.78, "gap_type": "indirect", "valence_top_at": "zone-boundary point k = (0.5, 0, 0)", "conduction_bottom_at": "Γ", "least_direct_gap_eV": 3.87, "least_direct_gap_at": "Γ", "sizes_of_the_largest_moments_within_atomic_spheres_μB": {"Cu": 0.83}}, "ground_state": {"method": "r²SCAN", "program": "dft", "energy_above_hull_meV_per_atom": 72, "band_gap_eV": 1.43, "magnetic_order": "ferromagnetic", "kind_of_order_is_decided_in_this_method": false}, "notes_on_the_results": {"notes": ["Both edges belong to the majority spin.", "The remaining notes are on the crystal's structure and ground state.", "The magnetic order is undecided, since the lowest states are too close to rank with confidence.", "The gap depends on the order: in r²SCAN and on the same k-points, another state, with opposed spins and no net moment, has a gap that is 0.08 eV wider."]}, "run_times": {"this_property": ["HSE06 single point with band energies (20 atoms, 24 k-points, bands at 6 k-points, spin-polarised): 55 s on 16 vCPUs (AMD EPYC)."]}}